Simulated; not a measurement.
{"material": "amorphous Sn₁₃Se₈₇", "family": "selector and phase-change alloys", "design": {"base": "Se", "second": "Sn", "second_percent": 13, "third": null, "third_percent": 0, "fourth": null, "fourth_percent": 0}, "nominal_atomic_percent": {"Se": 87.0, "Sn": 13.0}, "method": "One cell of this glass, which learned potentials quenched from the melt and DFT then relaxed. One cell's values scatter about the glass's. The melts were cooled under a load, which was chosen to bring six trial glasses near their measured densities. So fast a quench leaves more disorder than a real glass has, and the composition may really crystallise or unmix. VASP then calculated the cells in r²SCAN+rVV10 at one k-point, without spin. A cell counts as relaxed if no force is over 0.15 eV/Å. A learned potential proposes how the ions follow a strain or a field, and directions in which it slides are pinned. That can leave one cell's modulus a fifth too high. The moduli are Voigt's averages, an upper bound. Neighbours are counted within 0.4 Å of the sum of their covalent radii but not across four-membered rings, and their means are over the atoms. The mean bond length averages each kind of bond's median. The formation energy is from the elements' crystals and molecules, whose runs had their own cutoff and k-meshes, with no correction. The electrons' responses are plain r²SCAN's. The spectrum is of independent electrons on a finer mesh, with the empty bands raised by HSE06's shift. Tauc's line is fitted where α is 100,000 to 400,000 per cm. The index is at 1550 nm, from that spectrum alone. The index leaves out the defects' absorption, below the Tauc gap or under 0.25 eV in r²SCAN. A nearly gapless cell's index can be a fifth from the others'.", "check_against_measurements": {"summary": "Against measurements on chalcogenide films and glasses, this method's mean error, and its root-mean-square error in a change, were: density 3% low and 4% (32 cases, and 1 with no value); Young's modulus 14% low and 20% (32 cases); index 7% high and 11% (18 cases); dielectric constant κ 4% high and 24% (8 cases, and 2 with no value); Tauc gap 22% low and 29% (27 cases). Over amorphous materials of all sorts, they were 1% high and 2% for 50 bond lengths, and 1% high and 13% for 53 coordination numbers. Between like materials the Tauc gap did no better than predicting no change. There were too few cases to judge dielectric constant κ. No formation energy or thermal conductivity was compared.", "properties": {"density": {"bar": "met", "least_change_taken_as_resolved": "10%"}, "Young's modulus": {"bar": "missed, with an error in a change of 20%, against a bar of 13% and 44% for predicting no change", "least_change_taken_as_resolved": "22%"}, "refractive index": {"bar": "missed, with an error in a change of 11%, against a bar of 3.5% and 22% for predicting no change", "least_change_taken_as_resolved": "13%"}, "mean bond length": {"bar": "missed, with an error in a change of 2.7% among films, against a bar of 2% and 22% for predicting no change", "least_change_taken_as_resolved": "4%"}, "mean coordination number": {"bar": "missed, with an error in a change of 13% (15% among films), against a bar of 10% and 69% for predicting no change", "least_change_taken_as_resolved": "17%"}}, "failed": {"Tauc gap, between like materials": "an error in a change of 29%, against a bar of 9% and 24% for predicting no change"}}, "atoms_in_the_cell": {"Se": 87, "Sn": 13}, "density_g_per_cm3": 4.535, "youngs_modulus_gpa": 15.124, "mean_coordination": 2.28, "mean_bond_length_angstrom": 2.461, "formation_energy_ev_per_atom": -0.054, "bulk_modulus_gpa": 12.109, "shear_modulus_gpa": 5.854, "failures": [], "structure_from_the_learned_potential": {"cubic_cell_side_angstrom": 14.6, "positions_angstrom": {"Se": [[12.41, 1.649, 9.348], [0.273, 13.165, 6.564], [8.788, 0.375, 8.911], [7.918, 10.389, 9.856], [9.379, 11.076, 13.629], [11.082, 4.643, 1.321], [6.784, 10.243, 11.873], [7.34, 13.134, 2.029], [5.952, 1.506, 3.621], [0.648, 6.083, 5.919], [1.396, 6.916, 11.868], [10.047, 7.687, 0.202], [1.803, 9.71, 6.314], [7.067, 1.504, 0.252], [2.891, 6.602, 6.25], [6.084, 9.619, 1.041], [13.042, 10.865, 1.063], [0.308, 11.734, 9.787], [1.392, 11.161, 13.295], [3.889, 4.424, 6.645], [12.551, 3.11, 2.279], [2.553, 3.086, 5.292], [3.65, 12.627, 7.467], [7.004, 2.768, 7.38], [4.378, 4.225, 14.26], [13.916, 6.728, 1.132], [3.525, 11.434, 14.177], [13.613, 2.416, 7.472], [9.489, 13.454, 10.486], [2.088, 6.974, 9.584], [6.08, 11.287, 5.187], [12.496, 5.907, 8.892], [0.791, 4.706, 12.283], [7.739, 0.152, 13.035], [5.489, 6.546, 8.865], [3.478, 10.314, 7.84], [1.685, 11.485, 3.025], [5.592, 6.763, 11.197], [13.368, 14.489, 5.325], [11.267, 14.323, 6.697], [2.779, 8.113, 0.65], [8.547, 13.575, 3.968], [9.392, 4.126, 10.674], [13.744, 9.849, 8.864], [13.271, 9.448, 4.705], [1.043, 3.012, 8.47], [10.304, 8.709, 6.835], [3.06, 1.419, 12.076], [13.062, 4.598, 12.698], [1.256, 0.809, 2.82], [14.439, 0.03, 1.096], [12.291, 7.768, 6.03], [0.787, 0.969, 12.069], [5.937, 14.2, 11.679], [14.345, 1.707, 14.068], [1.055, 7.857, 2.211], [10.86, 12.036, 6.61], [12.856, 12.885, 3.6], [7.724, 3.699, 14.303], [5.812, 3.421, 11.219], [9.989, 10.032, 3.066], [9.876, 6.846, 12.599], [7.684, 6.901, 8.139], [3.12, 13.934, 9.454], [9.185, 6.372, 3.445], [2.874, 9.853, 4.191], [3.947, 13.666, 0.152], [10.748, 0.04, 0.481], [5.191, 5.605, 3.422], [4.854, 8.975, 11.462], [10.626, 8.654, 11.322], [6.641, 7.54, 0.048], [6.396, 9.047, 5.725], [8.623, 4.584, 4.804], [4.658, 14.416, 4.594], [2.877, 3.028, 1.048], [2.069, 10.871, 10.971], [10.069, 3.606, 14.043], [12.638, 13.075, 12.084], [11.055, 0.166, 11.769], [12.879, 8.678, 12.011], [4.194, 1.02, 8.27], [6.28, 11.856, 8.816], [10.406, 4.529, 6.384], [11.365, 2.053, 4.012], [7.34, 12.426, 6.834], [3.535, 3.452, 10.81]], "Sn": [[8.307, 10.839, 1.346], [4.115, 3.305, 3.282], [12.485, 8.557, 14.574], [3.134, 13.621, 2.641], [0.36, 5.501, 8.403], [8.735, 8.522, 4.756], [11.946, 3.949, 10.448], [4.613, 6.328, 1.062], [6.415, 1.343, 9.637], [11.485, 12.337, 14.259], [13.293, 11.115, 6.665], [8.62, 4.499, 8.232], [10.789, 14.355, 2.984]]}}, "structure_relaxed_by_dft": {"cubic_cell_side_angstrom": 14.551, "positions_angstrom": {"Se": [[12.349, 1.68, 9.298], [0.259, 13.151, 6.595], [8.735, 0.361, 8.901], [7.957, 10.341, 9.846], [9.434, 11.026, 13.563], [11.108, 4.558, 1.327], [6.779, 10.227, 11.84], [7.377, 13.054, 1.949], [5.994, 1.53, 3.554], [0.565, 6.044, 5.863], [1.369, 6.903, 11.714], [9.99, 7.645, 0.321], [1.82, 9.694, 6.204], [7.021, 1.491, 0.227], [2.821, 6.574, 6.17], [6.07, 9.584, 1.069], [13.054, 10.882, 1.109], [0.399, 11.812, 9.603], [1.391, 11.161, 13.198], [3.818, 4.402, 6.627], [12.568, 3.018, 2.29], [2.562, 2.995, 5.254], [3.684, 12.537, 7.464], [6.929, 2.689, 7.358], [4.383, 4.225, 14.197], [13.837, 6.75, 1.191], [3.525, 11.526, 14.08], [13.522, 2.503, 7.408], [9.513, 13.369, 10.447], [2.13, 6.953, 9.451], [6.159, 11.184, 5.121], [12.459, 5.977, 8.958], [0.823, 4.665, 12.139], [7.726, 0.213, 12.919], [5.366, 6.487, 8.89], [3.541, 10.197, 7.713], [1.708, 11.523, 2.952], [5.466, 6.767, 11.228], [13.283, 14.472, 5.331], [11.216, 14.26, 6.75], [2.733, 8.147, 0.657], [8.514, 13.494, 3.936], [9.319, 4.089, 10.693], [13.71, 9.879, 8.84], [13.181, 9.405, 4.696], [1.022, 3.011, 8.447], [10.236, 8.657, 6.843], [3.06, 1.499, 11.978], [13.065, 4.544, 12.652], [1.213, 0.86, 2.827], [14.516, 14.534, 1.006], [12.289, 7.744, 6.102], [0.788, 1.03, 12.027], [5.89, 14.086, 11.634], [14.28, 1.741, 14.031], [1.028, 7.914, 2.261], [10.799, 11.967, 6.573], [12.82, 12.834, 3.647], [7.69, 3.712, 14.352], [5.843, 3.35, 11.189], [9.992, 10.031, 3.13], [9.882, 6.689, 12.678], [7.568, 6.847, 8.159], [3.099, 13.833, 9.465], [9.221, 6.269, 3.463], [2.895, 9.858, 4.081], [3.928, 13.779, 0.113], [10.699, 0.086, 0.482], [5.134, 5.652, 3.409], [4.811, 9.002, 11.404], [10.51, 8.492, 11.338], [6.542, 7.532, 14.515], [6.372, 8.925, 5.679], [8.537, 4.53, 4.859], [4.716, 14.377, 4.534], [2.879, 3.014, 1.035], [2.058, 10.844, 10.893], [10.024, 3.544, 14.021], [12.663, 13.064, 12.042], [11.05, 0.185, 11.73], [12.763, 8.673, 12.04], [4.144, 0.98, 8.253], [6.255, 11.746, 8.801], [10.327, 4.432, 6.435], [11.328, 2.034, 4.035], [7.359, 12.301, 6.828], [3.563, 3.523, 10.705]], "Sn": [[8.341, 10.739, 1.322], [4.128, 3.308, 3.267], [12.392, 8.578, 0.051], [3.142, 13.67, 2.599], [0.337, 5.485, 8.357], [8.724, 8.436, 4.735], [11.878, 3.964, 10.415], [4.536, 6.339, 1.04], [6.346, 1.255, 9.641], [11.499, 12.342, 14.216], [13.238, 11.088, 6.64], [8.498, 4.435, 8.26], [10.746, 14.306, 2.969]]}}, "run_times": ["melt and quench on a learned NEP in LAMMPS, and an anneal on PET-MAD-S 1.6, 6 runs (100 atoms): 993 to 1,337 s each on 4 vCPUs (AMD EPYC, Intel Xeon).", "r²SCAN+rVV10 relaxation in VASP, 6 runs (100 atoms): 305 to 1,516 s each on 16 vCPUs (AMD EPYC, Intel Xeon).", "r²SCAN response to a field in VASP, with no result: 118 s on 16 vCPUs (AMD EPYC).", "r²SCAN+rVV10 elastic constants in VASP, 6 runs (100 atoms): 711 to 1,106 s each on 16 vCPUs (AMD EPYC, Intel Xeon).", "HSE06 levels in VASP, 4 runs (100 atoms): 170 to 297 s each on 16 vCPUs (AMD EPYC, Intel Xeon).", "r²SCAN optical spectrum in VASP, 4 runs (100 atoms): 382 to 785 s each on 16 vCPUs (AMD EPYC).", "r²SCAN response to a field in VASP, 3 runs (100 atoms): 1,708 to 2,607 s each on 16 vCPUs (AMD EPYC).", "r²SCAN+rVV10 force constants in VASP, 3 runs (100 atoms): 370 to 647 s each on 16 vCPUs (AMD EPYC)."]}